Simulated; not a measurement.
{"series": "AlN with 8 X on cation sites and 8 Hf on cation sites, in a cell of 48 formula units, as a film at +2% strain", "what_changes": "the element X", "about": "These values are gathered from the members' own records, and the series may have further members that aren't given here. A pair of members is compared in the methods that have both. The methods disagree on it if two put it in opposite orders, each by more than any stated margin, and it's otherwise too close to tell if one is within that margin. Signs are counted likewise. A percentage is null where the mean size is within the margin. Agreement between methods doesn't show that they're right.", "quantities": [{"quantity": "the wurtzite phase's gap, in eV", "methods_and_checks": ["DFT, from structures that the learned potential PET-MAD proposed. Each semilocal functional has its own relaxations, and any other method is a single point on those of r²SCAN+rVV10. A film is a bulk cell, strained from its own composition's stress-free wurtzite phase. The gap counts a defect's level. The nearest checks against measurements follow. The HSE06 gap, against AlScN, AlBN, AlYN and ZnMgO films: 12% off on 13 values (mark 10%); the changes are 39% off; 7 of 8 go the right way. This missed our marks."], "members": [{"member": "Mg", "r²SCAN+rVV10": 2.49, "r²SCAN": 2.52, "PBEsol": 2.07, "LDA": 2.0, "HSE06": 3.3}, {"member": "Ca", "r²SCAN+rVV10": 2.08, "r²SCAN": 2.12, "PBEsol": 1.71, "LDA": 1.64, "HSE06": 2.87}, {"member": "Zn", "r²SCAN+rVV10": 2.44, "r²SCAN": 2.48, "PBEsol": 2.05, "LDA": 1.98, "HSE06": 3.28}], "agreement": {"margin": 0.03, "all methods": {"on_each_member's_sign": {"agree": 3, "disagree": 0}, "on_each_pair's_order": {"agree": 2, "disagree": 0, "too_close_to_tell": 1}}, "r²SCAN against r²SCAN+rVV10": {"on_each_member's_sign": {"agree": 3, "disagree": 0}, "on_each_pair's_order": {"agree": 3, "disagree": 0}, "mean_difference": 0.0367, "mean_absolute_difference_as_percent_of_the_mean_size": 1.6, "mean_absolute_difference_in_changes_between_members_as_percent_of_their_mean_size": 2.4}, "PBEsol against r²SCAN+rVV10": {"on_each_member's_sign": {"agree": 3, "disagree": 0}, "on_each_pair's_order": {"agree": 2, "disagree": 0, "too_close_to_tell": 1}, "mean_difference": -0.393, "mean_absolute_difference_as_percent_of_the_mean_size": 16.8, "mean_absolute_difference_in_changes_between_members_as_percent_of_their_mean_size": 12.2}, "LDA against r²SCAN+rVV10": {"on_each_member's_sign": {"agree": 3, "disagree": 0}, "on_each_pair's_order": {"agree": 2, "disagree": 0, "too_close_to_tell": 1}, "mean_difference": -0.463, "mean_absolute_difference_as_percent_of_the_mean_size": 19.8, "mean_absolute_difference_in_changes_between_members_as_percent_of_their_mean_size": 12.2}, "HSE06 against r²SCAN+rVV10": {"on_each_member's_sign": {"agree": 3, "disagree": 0}, "on_each_pair's_order": {"agree": 2, "disagree": 0, "too_close_to_tell": 1}, "mean_difference": 0.813, "mean_absolute_difference_as_percent_of_the_mean_size": 34.8, "mean_absolute_difference_in_changes_between_members_as_percent_of_their_mean_size": 12.2}}}, {"quantity": "the barrier to uniform reversal by the layered hexagonal structure, in meV per formula unit", "methods_and_checks": ["DFT, from structures that the learned potential PET-MAD proposed. Each semilocal functional has its own relaxations, and any other method is a single point on those of r²SCAN+rVV10. A film is a bulk cell, strained from its own composition's stress-free wurtzite phase. A barrier is its top over the starting state, so it leaves out the larger climb from any lower structure on the way. Barriers have no measured values. The nearest checks against measurements follow, for r²SCAN+rVV10. The steepest slope of a uniform reversal's energy against its polarisation, in stress-free cells, against alloy films' coercive fields: 4.0 times as large on 9 values (mark 50%). This missed our marks. In clamped AlScN it's 6 times. Films switch by nuclei and moving walls. That slope's relative changes, against those of coercive fields: the changes are 39% off; 12 of 14 go the right way. This met our marks."], "members": [{"member": "Mg", "r²SCAN+rVV10": 135.0, "r²SCAN": 144.9, "PBEsol": 107.7, "LDA": 102.4, "HSE06": 139.9}, {"member": "Ca", "r²SCAN+rVV10": 199.0, "r²SCAN": 209.0, "PBEsol": 162.5, "LDA": 157.0, "HSE06": 204.2}, {"member": "Zn", "r²SCAN+rVV10": 199.3, "r²SCAN": 207.1, "PBEsol": 170.4, "LDA": 171.4, "HSE06": 206.2}], "agreement": {"margin": 2.0, "all methods": {"on_each_member's_sign": {"agree": 3, "disagree": 0}, "on_each_pair's_order": {"agree": 2, "disagree": 0, "too_close_to_tell": 1}}, "r²SCAN against r²SCAN+rVV10": {"on_each_member's_sign": {"agree": 3, "disagree": 0}, "on_each_pair's_order": {"agree": 2, "disagree": 0, "too_close_to_tell": 1}, "mean_difference": 9.23, "mean_absolute_difference_as_percent_of_the_mean_size": 5.2, "mean_absolute_difference_in_changes_between_members_as_percent_of_their_mean_size": 3.4}, "PBEsol against r²SCAN+rVV10": {"on_each_member's_sign": {"agree": 3, "disagree": 0}, "on_each_pair's_order": {"agree": 2, "disagree": 0, "too_close_to_tell": 1}, "mean_difference": -30.9, "mean_absolute_difference_as_percent_of_the_mean_size": 17.4, "mean_absolute_difference_in_changes_between_members_as_percent_of_their_mean_size": 14.3}, "LDA against r²SCAN+rVV10": {"on_each_member's_sign": {"agree": 3, "disagree": 0}, "on_each_pair's_order": {"agree": 2, "disagree": 0, "too_close_to_tell": 1}, "mean_difference": -34.2, "mean_absolute_difference_as_percent_of_the_mean_size": 19.2, "mean_absolute_difference_in_changes_between_members_as_percent_of_their_mean_size": 21.9}, "HSE06 against r²SCAN+rVV10": {"on_each_member's_sign": {"agree": 3, "disagree": 0}, "on_each_pair's_order": {"agree": 2, "disagree": 0, "too_close_to_tell": 1}, "mean_difference": 5.67, "mean_absolute_difference_as_percent_of_the_mean_size": 3.2, "mean_absolute_difference_in_changes_between_members_as_percent_of_their_mean_size": 3.1}}}, {"quantity": "the barrier on the lowest free path found, in meV per formula unit", "methods_and_checks": ["DFT, from structures that the learned potential PET-MAD proposed. Each semilocal functional has its own relaxations, and any other method is a single point on those of r²SCAN+rVV10. A film is a bulk cell, strained from its own composition's stress-free wurtzite phase. A barrier is its top over the starting state, so it leaves out the larger climb from any lower structure on the way. On a free path the rows of atoms needn't reverse in step, so its barrier depends on the cell's size. The main method is r²SCAN+rVV10. The other methods have only the saddle that is highest in the main one. Barriers have no measured values. The nearest checks against measurements follow, for r²SCAN+rVV10. The steepest slope of a uniform reversal's energy against its polarisation, in stress-free cells, against alloy films' coercive fields: 4.0 times as large on 9 values (mark 50%). This missed our marks. In clamped AlScN it's 6 times. Films switch by nuclei and moving walls. That slope's relative changes, against those of coercive fields: the changes are 39% off; 12 of 14 go the right way. This met our marks."], "members": [{"member": "Mg", "r²SCAN+rVV10": 53.3, "r²SCAN": 52.4, "PBEsol": 50.4, "LDA": 50.8, "HSE06": 51.8}, {"member": "Ca", "r²SCAN+rVV10": 41.1, "r²SCAN": 40.5, "PBEsol": 37.9, "LDA": 37.9, "HSE06": 39.6}, {"member": "Zn", "r²SCAN+rVV10": 65.1, "r²SCAN": 63.1, "PBEsol": 62.3, "LDA": 64.3, "HSE06": 62.5}], "agreement": {"margin": 2.0, "all methods": {"on_each_member's_sign": {"agree": 3, "disagree": 0}, "on_each_pair's_order": {"agree": 3, "disagree": 0}}, "r²SCAN against r²SCAN+rVV10": {"on_each_member's_sign": {"agree": 3, "disagree": 0}, "on_each_pair's_order": {"agree": 3, "disagree": 0}, "mean_difference": -1.17, "mean_absolute_difference_as_percent_of_the_mean_size": 2.2, "mean_absolute_difference_in_changes_between_members_as_percent_of_their_mean_size": 5.8}, "PBEsol against r²SCAN+rVV10": {"on_each_member's_sign": {"agree": 3, "disagree": 0}, "on_each_pair's_order": {"agree": 3, "disagree": 0}, "mean_difference": -2.97, "mean_absolute_difference_as_percent_of_the_mean_size": 5.6, "mean_absolute_difference_in_changes_between_members_as_percent_of_their_mean_size": 1.7}, "LDA against r²SCAN+rVV10": {"on_each_member's_sign": {"agree": 3, "disagree": 0}, "on_each_pair's_order": {"agree": 3, "disagree": 0}, "mean_difference": -2.17, "mean_absolute_difference_as_percent_of_the_mean_size": 4.1, "mean_absolute_difference_in_changes_between_members_as_percent_of_their_mean_size": 10.0}, "HSE06 against r²SCAN+rVV10": {"on_each_member's_sign": {"agree": 3, "disagree": 0}, "on_each_pair's_order": {"agree": 3, "disagree": 0}, "mean_difference": -1.87, "mean_absolute_difference_as_percent_of_the_mean_size": 3.5, "mean_absolute_difference_in_changes_between_members_as_percent_of_their_mean_size": 4.6}}}, {"quantity": "the polarisation that reverses by the layered hexagonal structure, in μC/cm²", "methods_and_checks": ["DFT, from structures that the learned potential PET-MAD proposed. Each semilocal functional has its own relaxations, and any other method is a single point on those of r²SCAN+rVV10. A film is a bulk cell, strained from its own composition's stress-free wurtzite phase. The nearest checks against measurements follow, for r²SCAN+rVV10. The polarisation, against the remanent one of AlScN, AlBN, AlYN, AlGdN, GaScN and ZnMgO films: 7% off on 15 values (mark 10%); the changes are 37% off; 6 of 6 go the right way. This met our marks."], "members": [{"member": "Mg", "r²SCAN+rVV10": 102.9, "r²SCAN": 103.8, "PBEsol": 100.8, "LDA": 101.1}, {"member": "Ca", "r²SCAN+rVV10": 100.7, "r²SCAN": 101.2, "PBEsol": 99.0, "LDA": 99.4}, {"member": "Zn", "r²SCAN+rVV10": 108.8, "r²SCAN": 109.3, "PBEsol": 107.3, "LDA": 108.3}], "agreement": {"margin": 0.3, "all methods": {"on_each_member's_sign": {"agree": 3, "disagree": 0}, "on_each_pair's_order": {"agree": 3, "disagree": 0}}, "r²SCAN against r²SCAN+rVV10": {"on_each_member's_sign": {"agree": 3, "disagree": 0}, "on_each_pair's_order": {"agree": 3, "disagree": 0}, "mean_difference": 0.633, "mean_absolute_difference_as_percent_of_the_mean_size": 0.6, "mean_absolute_difference_in_changes_between_members_as_percent_of_their_mean_size": 4.9}, "PBEsol against r²SCAN+rVV10": {"on_each_member's_sign": {"agree": 3, "disagree": 0}, "on_each_pair's_order": {"agree": 3, "disagree": 0}, "mean_difference": -1.77, "mean_absolute_difference_as_percent_of_the_mean_size": 1.7, "mean_absolute_difference_in_changes_between_members_as_percent_of_their_mean_size": 7.4}, "LDA against r²SCAN+rVV10": {"on_each_member's_sign": {"agree": 3, "disagree": 0}, "on_each_pair's_order": {"agree": 3, "disagree": 0}, "mean_difference": -1.2, "mean_absolute_difference_as_percent_of_the_mean_size": 1.2, "mean_absolute_difference_in_changes_between_members_as_percent_of_their_mean_size": 16.0}}}]}